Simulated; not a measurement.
{"formula": "TlPuSn2Br8", "space_group": "P-1", "property": "Bader charges", "method": {"name": "r²SCAN+U (U = 1 eV on Pu), with Bader's analysis of the density", "program": "our DFT code", "known_error": "In our tests on over 100 crystals, our DFT code's and VASP's mean charges of an element differed by 0.01 e in the median, and by about 0.3 e at most, in perchlorates, where our DFT code's match a calculation with all the electrons."}, "notes": ["Sites are numbered by element in the order of the structure's list, and are given only where an element's atoms differ by 0.05 e or more.", "A Bader charge is not an oxidation state: in a salt it's usually smaller, and in an alloy it also counts how the atoms share the space.", "Our own script averages the atoms' charges, and gives any maximum of the density on a bond between two like atoms of a non-metal or metalloid to those atoms.", "The values leave out spin–orbit coupling.", "The remaining notes are on the crystal's structure and ground state.", "An order of f orbitals can distort a crystal far more here than it really does.", "r²SCAN+U can choose the wrong magnetic order, or give one to a crystal that really has none."], "caution": "The crystal's structure or ground state is in some doubt; see the notes after the results.", "structure": {"cell": {"a": 6.672, "b": 7.234, "c": 9.388, "alpha": 86.12, "beta": 88.35, "gamma": 88.91}, "sites": [["Tl", "1a", 0, 0, 0], ["Pu", "1b", 0, 0, 0.5], ["Sn", "2i", 0.4984, 0.5113, 0.7538], ["Br", "2i", 0.2351, 0.8285, 0.2805], ["Br", "2i", 0.2423, 0.3316, 0.4681], ["Br", "2i", 0.2632, 0.3712, 0.0456], ["Br", "2i", 0.2651, 0.8658, 0.7238]], "relaxed_in": "r²SCAN+U (U = 1 eV on Pu)", "starting_structure": "a calculated one from the Alexandria database"}, "values": {"mean_charges_e": {"Tl": 0.72, "Pu": 1.95, "Sn": 1.22, "Br": -0.64}, "charges_of_unlike_sites_e": {"Br1": -0.66, "Br2": -0.64, "Br3": -0.6, "Br4": -0.65}, "mean_basin_volumes_Å3": {"Tl": 33.5, "Pu": 21.9, "Sn": 26.5, "Br": 40.9}}, "ground_state": {"method": "r²SCAN+U", "program": "our DFT code", "energy_above_hull_meV_per_atom": 45, "magnetic_order": "ferromagnetic", "kind_of_order_is_decided_in_this_method": false}, "notes_on_the_results": {"notes": ["The basins leave out 4% of the cell, where the density is under 0.001 electrons per bohr³.", "The remaining notes are on the crystal's structure and ground state.", "The crystal's relaxation moved far from the starting structure.", "The crystal's relaxation began in space group P2/m with 12 atoms in the primitive cell, and didn't keep that symmetry.", "The ground state's moments on plutonium are the spins alone, without the orbital moments that spin–orbit coupling brings. The real moments on plutonium, and their order, may be quite different, or they may vanish.", "The magnetic order is undecided, since the lowest states are too close to rank with confidence.", "The gap depends on the order: in r²SCAN+U and on the same k-points, another state, with opposed spins and no net moment, has a gap that is 0.11 eV wider."]}, "run_times": {"this_property": ["Our DFT code, r²SCAN+U single point with Bader charges (12 atoms, 96 k-points, spin-polarised): 1.7 min on 16 vCPUs (Intel Xeon)."]}}